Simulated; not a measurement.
{"formula": "Mg3V2O8", "space_group": "Cmce", "property": "a calculation that gave no result", "of": {"calculation": "a search for hops in a learned potential", "settings": {"ion": "O", "by": "interstitial"}}, "method": {"name": "a search for hops in a learned potential, for the crystal as relaxed in r²SCAN", "program": "UPET 0.3.1, and the DFT code"}, "notes": ["The remaining notes are on the crystal's structure and ground state.", "In our tests on thirteen oxides of pentavalent V, the gap in r²SCAN was from 13% narrower than the measured one to 30% wider, and more often wider."], "caution": "Some of these results are doubtful; see the notes after them.", "structure": {"cell": {"a": 6.032, "b": 11.436, "c": 8.292}, "sites": [["Mg", "4a", 0, 0, 0], ["Mg", "8e", 0.25, 0.1357, 0.25], ["V", "8f", 0, 0.1203, 0.6197], ["O", "8f", 0, 0.0024, 0.2458], ["O", "8f", 0, 0.2482, 0.7262], ["O", "16g", 0.2285, 0.1176, 0.501]], "relaxed_in": "r²SCAN", "starting_structure": "a calculated one from the Materials Project"}, "ground_state": {"method": "r²SCAN", "program": "dft", "energy_above_hull_meV_per_atom": 0, "magnetic_order": "none"}, "notes_on_the_results": {"notes": ["No barrier is given for interstitial O, since the search in the learned potential failed to reach the saddle of a hop that may decide the barrier, and a second search, in PET-OMat, gave no sound path either. So DFT had no sound path to calculate. The search ran in the learned potential PET-MAD, in a supercell of 78 atoms that repeats every 8.3 Å, with the crystal's lattice held. The interstitial and its saddles were then relaxed again in a cell of 312 atoms (14.1 Å), whose energies are given. The potential has no notion of charge. The interstitial can rest in several forms. Form A is at (0.16, 0.67, 0.05), with 1 V at 1.83 Å, 1 Mg at 2.00 Å and 1 O at 1.44 Å. Form B, which is 0.04 eV higher, is at (0.06, 0.29, 0.30), with 1 V at 1.89 Å, 1 Mg at 2.18 Å and 1 O at 1.48 Å. Form C, which is 0.23 eV higher, is at (0.13, 0.01, 0.75), with 1 V at 1.91 Å, 2 Mg at 2.01 to 2.24 Å and 1 O at 1.47 Å. Form D, which is 0.23 eV higher, is a pair of O atoms 1.47 Å apart that share one O1 site. Form E, which is 0.21 eV higher, is at (0.00, 0.07, 0.77), with 1 V at 1.76 Å and 1 O at 1.39 Å. Form F, which is 0.57 eV higher, is at (0.13, 0.14, 0.00), with 2 Mg at 1.97 to 2.25 Å and 1 O at 1.40 Å. Form G is 0.67 eV higher. Energies are counted from the interstitial's lowest form. The interstitial's lowest hops are one from form E to form C, in which 2 atoms move together, by 0.88 and 0.77 Å, with its saddle at 0.42 eV; one from form E to form D, in which the interstitial only turns in place, 2 atoms moving by 1.00 and 0.75 Å, at 0.43 eV; one from form C to form F, in which 2 atoms move together, by 2.72 and 0.77 Å, at 0.57 eV; one from form A to form F, in which 2 atoms move together, by 0.90 and 0.80 Å, at 0.58 eV; one from form D to form F, in which 3 atoms move together, by 2.53, 0.90 and 0.75 Å, at 0.79 eV (0.97 in the smaller cell). Of 80 candidate hops, 8 were followed to a saddle. As the potential relaxes them, without DFT, the hops that it followed to a saddle cross the crystal in the ac plane at 1.15 eV, which is at best an upper limit. That figure doesn't count as a value. Halfway along, and roughly relaxed by the potential in the smaller cell, 2 hops whose saddles weren't reached lie at 0.14 eV (though its saddle is probably over 0.26) and 0.22 eV (though its saddle is probably over 0.26). The search broke down there, so that is no result. Their bands had their highest images at 1.35 eV and 36.70 eV when given up, which is no result either. The search was then repeated with PET-OMat as the potential. As the potential relaxes them, without DFT, the hops that it followed to a saddle cross the crystal along a at 0.86 eV, which is at best an upper limit. That figure doesn't count as a value. Halfway along, and roughly relaxed by the potential in the smaller cell, 2 hops whose saddles weren't reached lie at 0.04 eV (though its saddle is probably over 0.08) and 0.37 eV. The search broke down there, so that is no result. Their bands had their highest images at 7.23 eV and 0.83 eV when given up, which is no result either. Every barrier, place, length and energy here, but the perfect crystal's, comes from structures that the learned potential relaxed and DFT didn't. Fixed settings of the search for hops, unless a run says otherwise: BFGS relaxes the defect's forms to 0.015 eV/Å or for 150 steps, whichever comes first. A band starts with 5 to 9 images between its ends, and has springs of 1 eV/Å² and the improved tangent. FIRE moves it to 0.3 eV/Å or for 25 steps, and then, with its top image climbing and looser limits for the others, to 0.04 eV/Å or for 80 steps. A band that passes a resting place is split there. A top image that hasn't settled is then moved on its own, by BFGS. A hop is given up if its ends relax to other places, if over 0.12 eV/Å is left on its top image, or if an atom jumps over 2.2 Å between images. In a larger cell BFGS relaxes each form and saddle to 0.01 eV/Å or for 110 steps, with a saddle kept from moving along its band. Any band still running 120 minutes into the search is stopped, and so is any relaxation at 180 minutes. Within one search, any second potential only recalculates the energies, with no atom moved, and its figures aren't given here.", "In hindsight, the atoms don't move in step in the hop whose moves are 2.53, 0.90 and 0.75 Å, though they're said to move together. At the top of its path, at least one of them has under a third of the fastest one's pace, for the length of its move.", "The remaining notes are on the crystal's structure and ground state.", "Learned potentials relaxed some other structures of this formula and put them higher, and DFT didn't calculate them, so one may still be lower."]}, "run_times": {"this_calculation": ["The learned potential PET-MAD, relaxations and nudged elastic bands for an interstitial's hops (79 atoms, at least 8 paths, minima and saddles relaxed again with 313 atoms): 2.1 h on 16 vCPUs (AMD EPYC).", "The learned potential PET-OMat, relaxations and nudged elastic bands for an interstitial's hops (79 atoms, at least 21 paths, minima and saddles relaxed again with 313 atoms): 2.1 h on 16 vCPUs (AMD EPYC).", "Together these used 67 vCPU-hours."]}}